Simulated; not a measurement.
{"formula": "Cu2Au5Ga", "space_group": "I4/mmm", "property": "Mössbauer parameters", "of": {"nucleus": "197Au"}, "method": {"name": "r²SCAN", "program": "dft", "known_error": "Those of linear gold(I) were 11 to 38% too small, and those of square-planar gold(III) up to 1.9 mm/s off, most of all where the measured one is near zero."}, "notes": ["Spin–orbit coupling is left out, which can move the gradients at and beside Au. In our tests it moved some heavy elements' by next to nothing, and Bi's in Bi₂Se₃ by over half."], "values": {"sites": {"Au1": {"isomer_shift_mm_per_s": null, "quadrupole_splitting_mm_per_s": -0.48, "Vzz_1e21_V_per_m2": -4.48, "asymmetry": 0, "Vzz_axis": "along c"}, "Au2": {"isomer_shift_mm_per_s": null, "quadrupole_splitting_mm_per_s": 1.18, "Vzz_1e21_V_per_m2": 10.9, "asymmetry": 0.31, "Vzz_axis": "at 13° to its shortest bond (to Ga)"}}}, "structure": {"cell": {"a": 5.729, "c": 7.748}, "sites": [["Cu", "4c", 0, 0.5, 0], ["Au", "2a", 0, 0, 0], ["Au", "8f", 0.25, 0.25, 0.25], ["Ga", "2b", 0, 0, 0.5]], "relaxed_in": "r²SCAN", "starting_structure": "a calculated one from the Alexandria database"}, "ground_state": {"method": "r²SCAN", "program": "dft", "energy_above_hull_meV_per_atom": 49, "magnetic_order": "none"}, "notes_on_the_results": {"notes": ["The parameters are for atoms at rest. Velocities are for the γ ray of 77.3 keV. The splitting has the sign of eQVzz, for the ground level's tabulated quadrupole moment Q of +547 mb (Stone, IAEA, INDC(NDS)-0833, 2021). A site's number counts its element's sites in the structure's order.", "At Au1 the isomer shift comes out as −0.07 mm/s.", "At Au2 the isomer shift comes out as +0.78 mm/s.", "By Löwdin's projections in the DFT code, Au1's d orbitals hold 9.76 electrons, and dxy + dx²−y² − (dxz + dyz)/2 − dz² is +0.01, with z along the axis of Vzz; Au2's d orbitals hold 9.72 electrons, and dxy + dx²−y² − (dxz + dyz)/2 − dz² is +0.04, with z along the axis of Vzz. These counts move charge from anions to cations, so they compare only between sites with like neighbours, and to about 0.03 electron. A positive imbalance makes Vzz more positive, but uneven p orbitals, which aren't counted, often outweigh it.", "The isomer shift is against a source in Pt, from the density at the nucleus by a straight line that is fitted to the measured shifts of 12 sites. It misses those by nearly a fifth of their range, so the shift isn't given as a value."]}, "run_times": {"this_property": ["r²SCAN single point with electric field gradients (8 atoms, 15×15×15 k-mesh): 84 s on 4 vCPUs (Intel Xeon).", "r²SCAN single point with electric field gradients on a coarser k-mesh as a check (8 atoms, 1,536 k-points): 58 s on 4 vCPUs (Intel Xeon).", "r²SCAN single point (8 atoms, 9×9×9 k-mesh): 24 s on 4 vCPUs (AMD EPYC).", "Together these used 11 vCPU-minutes."]}}